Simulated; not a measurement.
{"material": "amorphous Hf₃₁Zr₂₄Mg₂₃Al₂₂ oxide", "nominal_atomic_percent": {"Al": 8.27, "Hf": 11.65, "Mg": 8.65, "O": 62.41, "Zr": 9.02}, "how_its_cells_were_made": "The learned potential PET-MAD-S 1.6 cooled 6 melts of about 98 atoms (starting temperature 4100 to 4400 K) at 91 to 97 K/ps, with its pressure corrected to DFT's, to 45% of their starting temperature, and then to 300 K in a few ps. VASP, in r²SCAN+rVV10 without spin, then relaxed each glass's atoms and volume at 0 K. Springs kept the hot anions from pairing. So fast a quench leaves more disorder than a real glass has, and the composition may really crystallise or unmix.", "cell": "Number 5 of 6. One cell's values scatter about the glass's.", "atoms_in_the_cell": {"Al": 8, "Hf": 12, "Mg": 9, "O": 63, "Zr": 9}, "structure": {"method": "A learned potential's quench, last relaxed in r²SCAN+rVV10 by our DFT code.", "cubic_cell_side_angstrom": 10.615, "positions_angstrom": {"Al": [[3.92, 6.18, 7.83], [1.99, 4.14, 6.71], [8.54, 1.18, 1.02], [7.43, 5.59, 7.56], [1.61, 10.03, 10.16], [7.96, 3.09, 2.67], [2.57, 1.07, 3.6], [4.96, 0.5, 5.66]], "Hf": [[8.94, 7.83, 5.84], [2.35, 9.13, 2.26], [0.23, 2.99, 3.93], [9.73, 0.48, 8.48], [3.93, 6.83, 0.57], [2.24, 0.95, 7.65], [5.18, 5.14, 4.92], [0.63, 2.12, 0.61], [9.15, 8.55, 2.26], [5.42, 1.32, 2.75], [0.75, 6.49, 3.09], [9.49, 8.0, 8.86]], "Mg": [[4.11, 9.05, 9.11], [4.22, 1.38, 10.43], [8.21, 5.71, 3.81], [4.63, 3.13, 7.51], [8.87, 3.39, 8.92], [10.21, 5.29, 6.44], [5.97, 3.66, 0.45], [2.99, 8.41, 5.64], [7.79, 10.47, 4.69]], "O": [[7.76, 7.53, 7.75], [2.12, 7.64, 3.93], [6.68, 0.86, 6.02], [3.81, 4.39, 3.75], [3.18, 5.95, 9.39], [7.64, 4.41, 1.53], [10.19, 7.06, 7.25], [7.06, 1.93, 1.46], [3.64, 0.16, 2.34], [6.04, 3.72, 6.23], [0.95, 4.85, 7.94], [8.86, 3.85, 4.1], [10.02, 6.55, 4.66], [1.52, 10.22, 3.74], [8.61, 10.1, 1.18], [0.49, 8.22, 1.96], [4.16, 8.01, 2.27], [0.89, 4.51, 2.78], [3.52, 5.02, 6.57], [4.66, 9.44, 5.27], [0.83, 4.19, 5.43], [7.09, 8.19, 2.06], [0.95, 1.22, 9.37], [4.17, 1.48, 4.41], [6.35, 10.3, 3.31], [8.33, 7.6, 10.52], [4.66, 5.08, 1.0], [9.39, 9.24, 4.15], [10.17, 4.06, 10.48], [5.74, 0.09, 10.37], [8.68, 4.2, 7.08], [2.09, 3.41, 0.1], [7.11, 8.62, 5.24], [2.16, 5.98, 1.29], [7.72, 5.01, 9.32], [6.7, 2.6, 3.86], [5.67, 6.04, 7.65], [9.26, 1.37, 4.86], [10.48, 6.59, 9.97], [9.3, 6.46, 2.24], [8.15, 1.78, 7.84], [7.65, 6.11, 5.78], [0.26, 1.26, 7.04], [8.05, 9.95, 9.15], [3.09, 0.09, 9.32], [0.22, 9.44, 9.24], [1.93, 9.96, 6.43], [9.59, 2.19, 2.12], [5.7, 9.55, 7.98], [1.19, 0.16, 1.06], [4.71, 7.06, 5.21], [2.69, 2.85, 7.59], [9.5, 9.64, 6.81], [3.72, 7.88, 7.5], [4.46, 2.55, 1.38], [4.43, 1.09, 7.22], [6.29, 6.1, 3.54], [9.28, 1.69, 10.17], [1.47, 1.71, 4.91], [5.52, 2.52, 9.24], [5.33, 7.86, 10.17], [2.64, 8.64, 0.15], [1.79, 2.28, 2.49]], "Zr": [[0.25, 10.61, 5.36], [1.29, 5.18, 9.85], [6.86, 9.04, 0.13], [8.79, 5.59, 0.37], [5.68, 8.19, 3.61], [6.4, 0.76, 8.39], [3.02, 4.08, 1.96], [5.86, 8.01, 6.77], [7.79, 2.72, 5.79]]}}, "density": {"method": "The volume that VASP's r²SCAN+rVV10 gave after the learned potential's quench.", "known_error": "It was 4% from the measured density (root mean square) in 45 oxide glasses and dense films.", "g_per_cm3": 6.12}, "thermal_conductivity": {"method": "Calculated by the harmonic theory of Allen and Feldman, in r²SCAN+rVV10 without spin, by our plane-wave PAW DFT code. That relaxed the cell's atoms again at its volume, to 0.003 eV/Å, and found its force constants by perturbation theory, at 500 eV and Γ. They were interpolated to 4×4×4 wavevectors, with the long-ranged forces of the Born charges. A mode's diffusivity sums its couplings to the others by the heat flux, and we gave that sum's delta function a Gaussian's standard deviation of 1.2 meV, which is four spacings of the lower half of the modes. The modes have Bose–Einstein statistics, and the structure is frozen at every temperature. Anharmonicity, the long free paths of sound waves, any electrons' heat and a film's interfaces are left out.", "known_error": "It usually reads low, and it failed its check on films. For about 55 bulk oxide glasses at room temperature, it gave a median 0.8 of the measured value, and 0.65 to 1.1 for eight in ten. About a quarter of those were measured as diffusivities, which we multiplied by our own heat capacities. For 19 oxide and nitride films the median was 0.8 too, but that range was 0.5 to 1.6, and it predicted the changes between one laboratory's films no better than assuming none. In–Zn and In–Ga–Zn oxides read 0.45 to 0.75, and no oxide of Hf or Zr could be checked. Other temperatures are nearly unchecked, and the cold values can be much lower still, as Si₃N₄'s was at 100 K.", "at_300_k_w_per_m_k": 0.928, "along_x_y_and_z_at_300_k_w_per_m_k": [0.902, 0.962, 0.921], "by_temperature_w_per_m_k": {"100 K": 0.411, "150 K": 0.605, "200 K": 0.75, "250 K": 0.854, "300 K": 0.928, "400 K": 1.02, "500 K": 1.07, "600 K": 1.1}}, "dielectric_response": {"method": "Perturbation theory in r²SCAN+rVV10 by our DFT code, on a shifted 2×2×2 mesh, with the ions' part from the harmonic modes at Γ. One soft mode can dominate that part in a cell.", "known_error": "These weren't themselves checked against measurements. In 356 oxide cells both constants were a median 2% above those of a method in VASP, whose static constant erred by about 25% against measured oxides. That one was 1.6 to 1.8 times too high for five of nine films with much La or Zr, and only 0.4 to 0.6 of the four highest measured constants, those of Nb₂O₅, SrTa₂O₆, LaLuO₃ and a bismuth borate.", "electronic_dielectric_constant": 3.88, "static_dielectric_constant": 16.0, "mean_born_charges_e": {"Al": 2.85, "Hf": 4.79, "Mg": 2.15, "O": -2.28, "Zr": 4.92}}, "run_times": ["r²SCAN+rVV10 relaxation, perturbation theory with a field and Allen–Feldman sums in our DFT code (101 atoms): 534 s on 16 vCPUs (AMD EPYC)."]}